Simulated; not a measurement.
{"formula": "Sc4Mg", "space_group": "I4/mmm", "property": "optical response and colour of a metal", "method": {"name": "r²SCAN", "program": "dft", "known_error": "In our tests on 21 metals, its reflectance near 633 nm missed the measured one by 4 percentage points in the median, but by 19 to 28 in copper, TiN and AuAl₂, and in an earlier test by 38 in VN."}, "notes": ["The spectrum is that of independent particles, without local fields or spin–orbit coupling. The free electrons' damping isn't calculated, but taken as 0.1 eV. The transitions between bands are smeared by 0.1 eV, and their lifetimes, which would smooth peaks and dips, are left out.", "A reflectance is a flat surface's at normal incidence, and the colour is that of its mirror reflection in daylight. They and ε are means over polarisations. The film is free-standing and has that mean ε, and the sunlight is AM1.5G. The sphere is far smaller than the wavelength, and a value for a range is a mean over photon energy. The dip is the lowest clear local minimum from 390 to 750 nm, and its place is only rough.", "These are the figures of the magnetic order that is given, and can change much with that order. The plasma energy and colour can be far off if the moments are false.", "The lowest plasmon is taken as the first energy at which ε₁ rises through zero with an ε₂ under 2, or under 5 if that zero is sharp. The strongest peak of energy loss can lie far higher.", "The remaining notes are on the crystal's structure and ground state.", "r²SCAN can give a metal moments that are too large, or that the real one lacks, and can choose the wrong order."], "caution": "The crystal's structure or ground state is in some doubt; see the notes after the results.", "structure": {"cell": {"a": 3.317, "c": 22.428}, "sites": [["Sc", "4e", 0, 0, 0.197], ["Sc", "4e", 0, 0, 0.4027], ["Mg", "2a", 0, 0, 0]], "relaxed_in": "r²SCAN", "starting_structure": "a calculated one from the Alexandria database"}, "values": {"unscreened_plasma_energy_of_free_electrons_eV": 2.73, "least_unscreened_plasma_energy_over_polarisations_eV": 2.1, "polarisation_of_plasmon_and_onset": "across c", "lowest_plasmon_eV": 4.94, "interband_onset_eV": null, "width_of_clear_window_above_plasmon_eV": 0.0, "reflectance_percent": {"450 nm": 48, "550 nm": 51, "633 nm": 54, "650 nm": 54}, "permittivity_at_633_nm": {"ε1": -3.2, "ε2": 15}, "dip_in_reflectance": {"wavelength_nm": 400, "reflectance_percent": 42}, "interband_ε2": {"0.5 eV": 66, "0.75 eV": 47, "1 eV": 27, "1.25 eV": 21, "1.5 eV": 18, "2 eV": 14, "3 eV": 8.1, "5 eV": 3.1}, "plasmonic_quality_−ε1/ε2_at_633_nm": 0.22, "colour_CIELAB": {"L*": 77, "a*": -1, "b*": 4, "C*": 4}, "sunlight_absorbed_by_an_opaque_piece_percent": 44, "daylight_through_a_10_nm_film_percent": 32, "width_of_hyperbolic_range_eV": 0.0, "absorption_of_a_small_sphere_in_water_um2_per_um3": {"400 to 700 nm": 24, "700 to 1350 nm": 7.1}, "mean_interband_ε2_from_800_to_2500_nm": 33}, "ground_state": {"method": "r²SCAN", "program": "dft", "energy_above_hull_meV_per_atom": 27, "magnetic_order": "ferromagnetic", "kind_of_order_is_decided_in_this_method": false}, "notes_on_the_results": {"notes": ["The free electrons' plasma energy is 2.73 eV (3.0 across c and 2.1 along c). The plasmon is given for light polarised across c, where the crystal conducts best. With the transitions between bands, the lowest plasmon lies at 4.94 eV, where that polarisation's ε₁ rises through zero and ε₂, with the free electrons' part, is 2.9. With such a loss a zero counts only if its width is under a fifth of its energy, and this one's width is 0.99 eV. By axis, the lowest plasmons are: 4.94 eV across c and none under 8 eV (a zero at 0.16 eV is too damped) along c.", "Up to 8 eV, the mean ε₂ of the transitions between bands has local peaks of 7.5 at 6.0 eV and 2.6 at 7.3 eV. For light polarised across c, the ε₂ of the transitions between bands is already over 1 at 0.3 eV, the lowest energy that is looked at, so no onset is given. It is over 1 at the plasmon, so no clear window, in which it would stay under 1, opens there.", "At 633 nm, depending on the polarisation, it reflects 52% across c and 56% along c, a contrast of 4 points.", "Between 0.5 and 5 eV, a small sphere of it in water absorbs with its most prominent peak at 4.52 eV, where its cross-section for each volume is 113 μm² per μm³ and ε is −2.9 + 4.2i for the polarisation that absorbs most. The sphere's plasmon needs ε₁ near −3.5 and a small ε₂.", "From 5.59 eV to 5.93 eV, ε₁ is negative for one polarisation and positive for another, and that is the widest of several such stretches. But to count as hyperbolic it has to be larger in size than ε₂ in both, and no such range is 0.05 eV wide. Within that stretch it comes nearest at 5.84 eV, where ε is −1.3 + 7.5i across c and 1.1 + 6.8i along c.", "The remaining notes are on the crystal's structure and ground state.", "The magnetic order is undecided, since the lowest states are too close to rank with confidence."]}, "run_times": {"this_property": ["r²SCAN single point with independent-particle optics (5 atoms, 1,024 k-points, 512-point k-mesh for the optics, 85 bands, k·p interpolation between the k-points, spin-polarised): 99 s on 4 vCPUs (AMD EPYC)."]}}